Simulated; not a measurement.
{"formula": "La2Ni2GeSi", "space_group": "P-6m2", "property": "optical response and colour of a metal", "method": {"name": "r²SCAN", "program": "dft", "known_error": "In our tests on 21 metals, its reflectance near 633 nm missed the measured one by 4 percentage points in the median, but by 19 to 28 in copper, TiN and AuAl₂, and in an earlier test by 38 in VN."}, "notes": ["The spectrum is that of independent particles, without local fields or spin–orbit coupling. The free electrons' damping isn't calculated, but taken as 0.1 eV. The transitions between bands are smeared by 0.1 eV, and their lifetimes, which would smooth peaks and dips, are left out.", "A reflectance is a flat surface's at normal incidence, and the colour is that of its mirror reflection in daylight. They and ε are means over polarisations. The film is free-standing and has that mean ε, and the sunlight is AM1.5G. The sphere is far smaller than the wavelength, and a value for a range is a mean over photon energy.", "r²SCAN misplaces the f levels of La, so the transitions from or to them are unreliable.", "The lowest plasmon is taken as the first energy at which ε₁ rises through zero with an ε₂ under 2, or under 5 if that zero is sharp. The strongest peak of energy loss can lie far higher. Over 8 eV ε₁ often grazes zero, so the plasmon can be many eV wide, and another zero could have counted. Its energy hasn't been tested against measurement."], "structure": {"cell": {"a": 4.085, "c": 8.692}, "sites": [["La", "2g", 0, 0, 0.2475], ["Ni", "1c", "1/3", "2/3", 0], ["Ni", "1f", "2/3", "1/3", 0.5], ["Ge", "1d", "1/3", "2/3", 0.5], ["Si", "1e", "2/3", "1/3", 0]], "relaxed_in": "r²SCAN", "starting_structure": "a calculated one from the Open Quantum Materials Database"}, "values": {"unscreened_plasma_energy_of_free_electrons_eV": 4.12, "least_unscreened_plasma_energy_over_polarisations_eV": 2.23, "polarisation_of_plasmon_and_onset": "across c", "lowest_plasmon_eV": 13.51, "interband_onset_eV": null, "reflectance_percent": {"450 nm": 43, "550 nm": 46, "633 nm": 47, "650 nm": 48}, "permittivity_at_633_nm": {"ε1": -0.85, "ε2": 12}, "interband_ε2": {"0.5 eV": 47, "0.75 eV": 64, "1 eV": 32, "1.25 eV": 20, "1.5 eV": 17, "2 eV": 13, "3 eV": 9.0, "5 eV": 7.3}, "plasmonic_quality_−ε1/ε2_at_633_nm": 0.07, "colour_CIELAB": {"L*": 74, "a*": 3, "b*": 5, "C*": 6}, "sunlight_absorbed_by_an_opaque_piece_percent": 42, "daylight_through_a_10_nm_film_percent": 38, "width_of_hyperbolic_range_eV": 0.0, "absorption_of_a_small_sphere_in_water_um2_per_um3": {"400 to 700 nm": 24, "700 to 1350 nm": 6.1}, "mean_interband_ε2_from_800_to_2500_nm": 37}, "ground_state": {"method": "r²SCAN", "program": "dft", "energy_above_hull_meV_per_atom": 46, "magnetic_order": "none"}, "notes_on_the_results": {"notes": ["The free electrons' plasma energy is 4.12 eV (4.8 across c and 2.2 along c). The plasmon is given for light polarised across c, where the crystal conducts best. That polarisation's ε₁ first rises through zero at 2.36 eV, but with an ε₂ of 8.6 that is too damped to count as a plasmon. The lowest zero that is sharp, or has little loss, is the plasmon at 13.51 eV.", "Up to 8 eV, the mean ε₂ of the transitions between bands has local peaks of 67 at 0.7 eV, 8.4 at 4.7 eV and 8.0 at 6.7 eV. For light polarised across c, the ε₂ of the transitions between bands is already over 1 at 0.3 eV, the lowest energy that is looked at, so no onset is given. A clear window, in which it stays under 1 just above the plasmon, is looked for only where the plasmon lies under 5 eV.", "At 633 nm, by axis, ε is −1.5 + 10i across c and 0.44 + 17i along c. Depending on the polarisation, it reflects 46% across c and 50% along c, a contrast of 4 points.", "Between 0.5 and 5 eV, a small sphere of it in water absorbs with its most prominent peak at 4.04 eV, where its cross-section for each volume is 52 μm² per μm³ and ε is −0.45 + 5.3i for the polarisation that absorbs most. The sphere's plasmon needs ε₁ near −3.5 and a small ε₂.", "From 2.97 eV to 4.08 eV, ε₁ is negative for one polarisation and positive for another, and that is the widest of several such stretches. But to count as hyperbolic it has to be larger in size than ε₂ in both, and no such range is 0.05 eV wide. Within that stretch it comes nearest at 3.44 eV, where ε is −1.4 + 8.2i across c and 2.2 + 6.6i along c."]}, "run_times": {"this_property": ["r²SCAN single point with independent-particle optics (6 atoms, 605 k-points, 110 bands, k·p interpolation between the k-points): 66 s on 4 vCPUs (AMD EPYC)."]}}